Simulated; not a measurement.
{"formula": "Bi2In4S9", "space_group": "P-3c1", "property": "point defect", "of": {"defect": "Er on Bi's site"}, "method": {"name": "r²SCAN supercell at one k-point, searched from several starting structures in PBEsol, corrected for its size, and set against HSE06's band edges, with the 4f electrons of Er held in the core, as many as Er³⁺ has", "program": "VASP 6.6.1, with our DFT code for the band edges and the permittivity, and pydefect 0.10.1 for the correction", "known_error": "This sort of defect wasn't checked systematically, but donors' levels deeper than 0.1 eV were 0.4 eV from measured ones on average, and anion vacancies' 0.6 eV; any level at which the 4f shell of Er gains or loses an electron is missing, and so is any charge that needs one; formation energies were 0.5 eV off for Schottky and Frenkel pairs, nearly all in halides, and a like calculation of neutral oxygen vacancies was 0.8 eV off."}, "notes": ["Charges from +4 to −2 were calculated, in a supercell of 90 atoms whose images lie 11.7 Å apart. There, at one mean-value k-point, away from Γ, VASP relaxed 23 defect structures with PBEsol, and then, with r²SCAN, the best at each charge that the defect held. A relaxation stops, often at its first step in the second functional, once it is predicted to gain under 4 meV more in the first or 8 meV in the second, and that gain is counted. One that runs out of steps may have up to 50 meV left. The size correction (after Kumagai and Oba) uses a static permittivity of 25 to 29 by axis.", "The 4f electrons of Er are held in the core, so any band edge, level or trapping that they would bring is left out.", "The remaining notes are on the crystal's structure and ground state.", "Without spin–orbit coupling, the gap in r²SCAN of a compound of Pb, Bi or Po can be far wider than the real one, as it is in PbTe and Bi₂Te₃.", "With spin–orbit coupling a gap in r²SCAN is usually too narrow, so it needn't be nearer the real one than the gap without."], "caution": "Some of these results are doubtful; see the notes after them.", "structure": {"cell": {"a": 6.765, "c": 18.208}, "sites": [["Bi", "4c", 0, 0, 0.146], ["In", "4d", "1/3", "2/3", 0.0199], ["In", "4d", "1/3", "2/3", 0.3154], ["S", "6f", 0.32, 0, 0.25], ["S", "12g", 0.0343, 0.3829, 0.919]], "relaxed_in": "r²SCAN", "starting_structure": "a calculated one from the Alexandria database"}, "values": {"host_band_gap_eV": 1.95, "stable_charges": [0], "transition_levels": [], "formation_energy_with_fermi_level_at_valence_band_top_eV": {"+3": 0.75, "+2": 0.6, "0": 0.05, "-1": 2.2, "-2": 4.42}, "formation_energy_with_fermi_level_in_mid_gap_eV": 0.05, "growth_for_these_energies": {"favours_the_defect": "most", "chemical_potentials_from_elements_at_0_K_eV": {"Er": -6.02, "Bi": -1.1}, "in_equilibrium_with": ["the phases into which the crystal would decompose, in its place", "solid In₂S₃ from the Materials Project", "solid BiInS₃ (structure by analogy)", "solid Er₂S₃ (structure by analogy)"]}}, "ground_state": {"method": "r²SCAN", "program": "our DFT code", "energy_above_hull_meV_per_atom": 54, "magnetic_order": "none"}, "notes_on_the_results": {"notes": ["Aligned by the mean electrostatic potential, HSE06's valence-band top lies 0.26 eV below r²SCAN's, and its conduction-band bottom 0.10 eV above r²SCAN's, whose gap is 1.59 eV with the supercell's settings. These values leave out spin–orbit coupling, which narrows the ground state's gap by 0.22 eV. Unless it is said below, a deep level stays put while those edges move, so its depth changes by that edge's shift.", "The defect is neutral at every Fermi level, with no level in the gap. No positive state was found to be stable in the gap (though the crossing (+2/0) lies only 0.28 eV inside the valence band). No negative state was found to be stable in the gap (though the crossing (0/−1) lies only 0.20 eV inside the conduction band).", "At a charge of 0, it has 6 S at 2.67 to 2.78 Å, where Bi had 6 S at 2.75 to 2.88 Å.", "At a charge of +2 it or the atoms near it can rearrange, but the best such structure that was found misses being stable by 0.55 eV where it comes nearest: it has 6 S at 2.55 to 2.87 Å, where Bi had 6 S at 2.75 to 2.88 Å, and lies 0.5 Å off the site, and one S atom has moved 1.9 Å off its site, and two S have formed a bond of 2.08 Å.", "These energies put the crystal 54 meV per atom above its competing phases of other formulas, so it is taken as level with them, which narrows the chemical potentials' range or fixes them.", "With the Fermi level at the valence-band top, the formation energy is 2.13 eV at a charge of +1. By these runs that charge is never stable, and in a larger cell the defect may not keep it.", "No growth is in equilibrium with so unstable a crystal. Its own atoms' chemical potentials are on average 0.05 eV higher than those that are used, and one element's may be many times that, which would shift the formation energies, but not the levels.", "At a charge of +3, −1 and −2, where it isn't stable, the last carriers may be the band's own, which only so small a cell holds near the defect. An electron that might trap itself beside it wasn't sought. Only the nearest neighbours are listed, so longer bonds may be left out.", "The remaining notes are on the crystal's structure and ground state.", "Another structure of this formula, a measured one (COD 2107395) in space group P2_1/m, lies 48 meV per atom below the crystal.", "The ground state's band edges weren't searched for again with spin–orbit coupling, so its gap with that may be too wide."]}, "run_times": {"this_property": ["Our DFT code, r²SCAN single point (30 atoms, 36 k-points): 20 s on 4 vCPUs (AMD EPYC).", "Our DFT code, HSE06 single point with band energies (30 atoms, 36 k-points, bands at 2 k-points): 3.6 min on 32 vCPUs (AMD EPYC).", "Our DFT code, r²SCAN single point with band energies (30 atoms, 36 k-points, bands at 4 k-points): 18 s on 16 vCPUs (AMD EPYC).", "Our DFT code, r²SCAN DFPT Γ-point phonons, permittivity and Born charges with their ground state (30 atoms, 36 k-points, further k-points of its own for the field's response): 2.3 min on 16 vCPUs (AMD EPYC).", "pydefect, finite-size charge corrections, 28 runs: 2 to 4 s each on 4 vCPUs (AMD EPYC), summing to 72 s.", "Its runs, timed or not, include those on the perfect crystal, and any on an element, but not those behind its hull of competing phases."]}}